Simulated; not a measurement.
{"formula": "Ba4NdMn3O12", "space_group": "R-3m", "property": "magnetic ground state among collinear orders", "method": {"name": "r²SCAN+U (U = 1.7 eV on Mn)", "program": "our DFT code", "known_error": "On oxides and halides with a U in our tests, it told rightly whether a magnet has a net moment or is an antiferromagnet in 158 of 184, missed measured ordered moments by 0.3 μB on average, and gave an order to 10 of 11 that really have none. Its competing phases and elements may have used any of our builds. Put on one zero, their energies agreed within 0.13 meV per atom in nine of ten, but about one magnetic run in fifty ended in another state."}, "notes": ["The moments are spins alone, and a site's is that within a sphere whose radius is about 0.4 of its atom's shortest bond.", "A label such as Mn1 counts that element's sites, in the structure's order.", "The polarisation is averaged over about 0.1 eV.", "Moments that are too large can reverse the polarisation's sign, as they do in iron.", "Nd is calculated as trivalent, with its 4f electrons held in the core, so their moment and levels are left out. Its PAW file is pslibrary's, regenerated with an added f projector that was set by agreement with VASP."], "caution": "Some of these results are doubtful; see the notes after them.", "values": {"magnetic_order_without_4f_moments": "ferromagnetic", "kind_of_order_is_decided_in_this_method": false, "net_moment_without_4f_moments_μB_per_formula_unit": 8.31, "magnetisation_without_4f_moments_T": 0.34, "site_moments_without_4f_moments_μB": {"Mn1": 2.55, "Mn2": 2.41, "O2": -0.03}, "spin_polarisation_at_fermi_level_percent_without_4f_moments": 74, "list_of_orders": [{"order": "parallel spins", "energy_meV_per_magnetic_atom": 0}, {"order": "spins opposed in none of the Mn1–Mn2 pairs at 2.56 Å and 2/3 of the Mn2–Mn2 pairs at 5.75 Å", "energy_meV_per_magnetic_atom": 1.8}, {"order": "spins opposed in all of the Mn1–Mn2 pairs at 2.56 Å and none of the Mn2–Mn2 pairs at 5.75 Å", "energy_meV_per_magnetic_atom": 3.5}]}, "structure": {"cell": {"a": 5.832, "c": 29.339}, "sites": [["Ba", "6c", 0, 0, 0.1309], ["Ba", "6c", 0, 0, 0.2769], ["Nd", "3a", 0, 0, 0], ["Mn", "3b", 0, 0, 0.5], ["Mn", "6c", 0, 0, 0.4127], ["O", "18h", 0.1458, 0.8542, 0.4592], ["O", "18h", 0.1545, 0.8455, 0.6184]], "relaxed_in": "r²SCAN+U (U = 1.7 eV on Mn)", "starting_structure": "a calculated one from the Materials Project"}, "ground_state": {"method": "r²SCAN+U", "program": "our DFT code", "energy_above_hull_meV_per_atom": 39}, "notes_on_the_results": {"notes": ["By their coarse meshes of k-points, the list's energies can be several meV off.", "The magnetic order is undecided, since the lowest states are too close to rank with confidence. One of them has opposed spins and no net moment, and the values are for another.", "This is the lowest state found from 20 collinear starts. The list's distances and energies, per Mn, are from rougher runs with fewer k-points, on the structure relaxed from parallel spins. With the two compared states relaxed and with the full k-points, the best other state (spins opposed in all of the Mn1–Mn2 pairs at 2.56 Å and 2/3 of Mn2–Mn2 at 5.75 Å) lies 0.2 meV per Mn higher. The list leaves out further states, from +5.7 up.", "The best other state, which lay at +5.7 meV per Mn in the rougher runs, has relaxed into a structure that differs from the ground state's by a strain of up to 0.7% and shifts of up to 0.16 Å. A start with parallel spins that is relaxed from there reaches no clearly lower form.", "The electrons with a U may settle in several states, and this is the lowest that a search found in this cell.", "The ground state's Fermi level lies about 0.1 eV below a gap of about 2.7 eV, with 1 hole between them for every 20 atoms. A functional without exact exchange, or a high symmetry, can spread out a carrier that the real crystal traps. It isn't a half-metal: the minority spin has a gap of 2.69 eV, but the Fermi level lies 0.12 eV below it.", "The crystal comes out as a metal with its U, which suits insulators: a U favours moments, and an order of charges or orbitals that would open a gap can be missed."]}}